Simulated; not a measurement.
{"formula": "AgPd2Rh3Se8", "space_group": "R3m", "property": "Bader charges", "method": {"name": "r²SCAN, with Bader's analysis of the density", "program": "our DFT code", "known_error": "In our tests on over 100 crystals, our DFT code's and VASP's mean charges of an element differed by 0.01 e in the median, and by about 0.3 e at most, in perchlorates, where our DFT code's match a calculation with all the electrons."}, "notes": ["Sites are numbered by element in the order of the structure's list, and are given only where an element's atoms differ by 0.05 e or more.", "A Bader charge is not an oxidation state: in a salt it's usually smaller, and in an alloy it also counts how the atoms share the space.", "Our own script averages the atoms' charges, and gives any maximum of the density on a bond between two like atoms of a non-metal or metalloid to those atoms.", "Electrons between the atoms, as in an electride, count as an atom's unless the density has a maximum there."], "structure": {"cell": {"a": 7.405, "c": 18.416}, "sites": [["Ag", "3a", 0, 0, 0], ["Pd", "3a", 0, 0, 0.2532], ["Pd", "3a", 0, 0, 0.6267], ["Rh", "9b", 0.1668, 0.8332, 0.4605], ["Se", "3a", 0, 0, 0.3894], ["Se", "3a", 0, 0, 0.862], ["Se", "9b", 0.148, 0.852, 0.7172], ["Se", "9b", 0.1809, 0.8191, 0.205]], "relaxed_in": "r²SCAN", "starting_structure": "a calculated one from the Alexandria database"}, "values": {"mean_charges_e": {"Ag": 0.33, "Pd": 0.22, "Rh": 0.33, "Se": -0.22}, "charges_of_unlike_sites_e": {"Pd1": 0.14, "Pd2": 0.29}, "mean_basin_volumes_Å3": {"Ag": 22.4, "Pd": 19.4, "Rh": 15.5, "Se": 23.0}}, "ground_state": {"method": "r²SCAN", "program": "our DFT code", "energy_above_hull_meV_per_atom": 25, "magnetic_order": "none"}, "run_times": {"this_property": ["Our DFT code, r²SCAN single point with Bader charges (14 atoms, 7×7×7 k-mesh): 30 s on 16 vCPUs (Intel Xeon)."]}}